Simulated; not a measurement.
{"formula": "Y4MgZn", "space_group": "P4/mmm", "property": "magnetic ground state among collinear orders", "method": {"name": "r²SCAN", "program": "dft", "known_error": "On metals with no moment on V to Ni or in an f shell in our tests, it told rightly whether a magnet has a net moment or is an antiferromagnet in 4 of 7, gave moments to 7 of 18 that have no magnetic order, and made weak magnets' moments several times too large. Its competing phases and elements may have used any of our builds. Put on one zero, their energies agreed within 0.13 meV per atom in nine of ten, but about one magnetic run in fifty ended in another state."}, "notes": ["The moments are spins alone, and a site's is that within a sphere whose radius is about 0.4 of its atom's shortest bond.", "A label such as Y1 counts that element's sites, in the structure's order.", "r²SCAN can give a metal moments that are too large, or that the real one lacks, and can choose the wrong order."], "caution": "Some of these results are doubtful; see the notes after them.", "values": {"magnetic_order": "antiferromagnetic", "kind_of_order_is_decided_in_this_method": false, "net_moment_μB_per_formula_unit": 0.0, "site_moments_μB": {"Y1": [0.23, -0.23], "Y2": [0.3, -0.3]}, "list_of_orders": [{"order": "parallel spins", "energy_meV_per_magnetic_atom": 0}, {"order": "the ground state's order (spins opposed in all of the Y1–Y1 pairs at 3.55 Å, none of the Y1–Y2 pairs at 3.60 Å and none of the Y2–Y2 pairs at 4.25 Å)", "energy_meV_per_magnetic_atom": 0.0}, {"order": "spins opposed in none of the Y1–Y1 pairs at 3.55 Å, half of the Y1–Y2 pairs at 3.60 Å and none of the Y2–Y2 pairs at 4.25 Å (0.2 μB on only half of the Y)", "energy_meV_per_magnetic_atom": 5.2}]}, "structure": {"cell": {"a": 3.63, "c": 12.786}, "sites": [["Y", "2g", 0, 0, 0.3624], ["Y", "2h", 0.5, 0.5, 0.1665], ["Mg", "1a", 0, 0, 0], ["Zn", "1d", 0.5, 0.5, 0.5]], "relaxed_in": "r²SCAN", "starting_structure": "a calculated one from the Alexandria database"}, "ground_state": {"method": "r²SCAN", "program": "dft", "energy_above_hull_meV_per_atom": 29}, "notes_on_the_results": {"notes": ["By their coarse meshes of k-points, the list's energies can be several meV off.", "The magnetic order is undecided, since the lowest states are too close to rank with confidence. One of them has a net moment of 2.0 μB per formula unit, and the values are for another. Spins are opposed in all of the Y1–Y1 pairs at 3.52 Å and in none of the Y1–Y2 pairs at 3.59 Å.", "This is the lowest state found from 17 collinear starts. The list's distances and energies, per Y, are from rougher runs with fewer k-points, on the structure relaxed from parallel spins. With the two compared states relaxed and with the full k-points, this state lies 1.5 meV per Y below parallel spins. The list leaves out further states, from +7.2 up."]}}